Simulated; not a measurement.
{"formula": "Ir2PtZn6", "space_group": "P6/mmm", "property": "Mössbauer parameters", "of": {"nucleus": "193Ir"}, "method": {"name": "r²SCAN", "program": "dft", "known_error": "These runs use's own PAW data, which differ from the ground state's."}, "notes": ["Spin–orbit coupling is left out, which can move the gradients at and beside Ir and Pt. In our tests it moved some heavy elements' by next to nothing, and Bi's in Bi₂Se₃ by over half."], "structure": {"cell": {"a": 7.184, "c": 2.755}, "sites": [["Ir", "2c", "1/3", "2/3", 0], ["Pt", "1a", 0, 0, 0], ["Zn", "6k", 0.3355, 0, 0.5]], "relaxed_in": "r²SCAN", "starting_structure": "a calculated one from the Alexandria database"}, "values": {"sites": {"Ir": {"isomer_shift_mm_per_s": -0.88, "quadrupole_splitting_mm_per_s": -4.37, "Vzz_1e21_V_per_m2": -28.3, "asymmetry": 0, "Vzz_axis": "along c (towards a neighbouring Ir)"}}}, "ground_state": {"method": "r²SCAN", "program": "dft", "energy_above_hull_meV_per_atom": 83, "magnetic_order": "none"}, "notes_on_the_results": {"notes": ["The parameters are for atoms at rest. Velocities are for the γ ray of 73 keV. The splitting has the sign of eQVzz, for the ground level's tabulated quadrupole moment Q of +751 mb (Stone, IAEA, INDC(NDS)-0833, 2021).", "By Löwdin's projections in the DFT code, Ir's d orbitals hold 8.53 electrons, and dxy + dx²−y² − (dxz + dyz)/2 − dz² is +0.16, with z along the axis of Vzz. These counts move charge from anions to cations, so they compare only between sites with like neighbours, and to about 0.03 electron. A positive imbalance makes Vzz more positive, but uneven p orbitals, which aren't counted, often outweigh it.", "The isomer shift is against Ir metal, from the density at the nucleus by a straight line that is fitted to the measured shifts of 7 sites. So few sites make the known error itself unsure, and five of them are complex ions, which we calculated in salts of our own choice."]}, "run_times": {"this_property": ["r²SCAN single point with electric field gradients (9 atoms, 4,320 k-points): 65 s on 4 vCPUs (Intel Xeon).", "r²SCAN single point with electric field gradients on a coarser k-mesh as a check (9 atoms, 1,863 k-points): 66 s on 4 vCPUs (Intel Xeon).", "r²SCAN single point (9 atoms, 882 k-points): 30 s on 4 vCPUs (Intel Xeon).", "Together these used 11 vCPU-minutes."]}}